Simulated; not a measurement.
{"property": "core-level binding energies and their shifts (XPS)", "surface": "bare β-Si₃N₄(10-10)", "species": "aniline (aniline), adsorbed whole. Its N is bonded to 1 Si of the surface. Within the slab 2 Si–N bonds opened and 1 Si–N bond formed.", "structure_from": "r²SCAN+rVV10 in our DFT code relaxed it, after a search with a learned potential. It's the lowest structure found in which the adsorbate stays whole, but the search also met a lower product of a reaction. In that functional it lies at -2.60 eV from the clean slab and the free adsorbate.", "slab": "The slab was cut from the bulk crystal, with six planes of Si. Its lowest layers are held at the bulk's places, and their cut bonds are capped with H. Its top was annealed with the learned potential PET-MAD-S 1.6, and r²SCAN+rVV10 then chose among several forms. Here its cell has 36 Si, 49 N, 19 H and 6 C in all, on 1.32 nm², which makes 0.76 of the added species per nm². This is the cleaved face, on which half of the threefold Si atoms have sunk towards a fourth N. It has states in the gap.", "definition": "A binding energy is the energy that takes one electron out of that atom's core shell, with the other electrons relaxed and the nuclei held, as in the main line of an X-ray photoelectron spectrum (XPS). It counts from the clean face's vacuum level, with the substrate's own lines held where they are on the clean face, as spectra are aligned in practice. A measured spectrum counts from the sample's Fermi level, and so lies several eV lower, so it's the distances between the lines here, the substrate's included, that compare with one. A shift is this line less the other, so that a positive one is a higher binding energy. Its initial-state part is the change in the depth of the shell's Kohn–Sham level without a hole, and its final-state part is the rest, which is negative where the hole is better screened. Satellites, multiplets and vibrations are left out.", "method": "Plane-wave PAW DFT in VASP 6.6.1, in r²SCAN, HSE06 and PBEsol, all on that one structure, with a cutoff of 450 eV, real-space projectors, Gaussian smearing of 0.05 eV, the Γ point, and the Coulomb kernel cut off across the vacuum. The PAW files are Si_GW, N_GW, H and C. Each energy is the difference of two self-consistent total energies, with and without the hole (ΔSCF). The hole is spherical and has no spin, and the rest of the core is frozen. The runs have no spin. The electron leaves the slab. Our own classical correction turns the thin slab, with a hole in every cell, into a thick solid with one hole. It treats the hole as a charge in a layered dielectric (after Komsa and Pasquarello, Phys. Rev. Lett. 110, 095505, 2013), whose permittivity is the slab's own answer to a field in r²SCAN. With a hole the bands' fillings are held, with few or no empty bands, so VASP's warnings of too few bands and of their order are expected. The energy is minimised until a step gains under 3 meV, or for at most 16 steps (twice, if those still gain over 30), in PBEsol from the ground state's orbitals, and then in each other functional from the last one's. That aims at the state which grows out of the ground state, though where the hole pulls an empty level down, electrons can drift into it. Charges are Bader's, from critic2, and count the hole's own. They're only a rough guide to a shift, since a hole makes its atom's basin swell, and the border between two atoms of one element moves easily. So a species' gain of Bader electrons overstates what the hole draws from the slab, most of all where its atom is bonded to the surface. A bond here is a distance within about 0.4 Å of the sum of two covalent radii.", "scale": "The calculation gives only differences, so each functional is made to match one measured line of each element, which no shift depends on: N 1s at 405.52 eV in NH3 gas (as given by Jana and Herbert, 2023); C 1s at 290.84 eV in CH4 gas (as given by Wang and Chong, 2025); Si 2p3/2 at 107.1 eV in SiH4 gas (our estimate from the 107.3 eV that Ozaki et al., 2016 give for Si 2p, which we take for the doublet's centre).", "known_errors": "Our lab check was on OH, water and small molecules on oxides, half of them on TiO₂. r²SCAN missed 14 measured shifts between two lines of one element in one sample by 0.30 eV on average, or 11% of their mean size (HSE06 by 0.31 eV and PBEsol by 0.29 eV), and by 1.1 at most, and had the right sign in 14 of the 14 of 0.2 eV or more. It missed 4 distances between lines of unlike elements by 0.34 eV on average, or 0.16% (HSE06 by 0.26 eV and PBEsol by 0.53 eV), and by 0.5 at most. That met our own marks. It had no case like this one, with such a species on this sort of substrate, so these values' errors may be larger. On the molecules by which we chose the PAW files, r²SCAN's shifts differed on average from those of all-electron PySCF, whose whole core relaxes, by 0.04 eV for N (1%; 8 molecules; 0.02 eV in the final-state part alone), 0.05 eV for C (1%; 10 molecules; 0.03 eV in the final-state part alone) and 0.18 eV for Si (7%; 6 molecules; 0.11 eV in the final-state part alone). In tests on a few insulators and semiconductors, a line moved by 0.03 eV on average and 0.16 at most with the holes twice as far apart, at the same coverage (21 holes, in PBEsol); by 0.03 eV on average and 0.10 at most with a thicker slab (9 holes, in PBEsol); by 0.01 eV on average and 0.08 at most with a finer k-mesh (15 holes, in PBEsol); by 0.03 eV on average and 0.13 at most with a cutoff of 600 eV and exact projectors (9 holes, in r²SCAN). Between our thin slabs of one compound, the distance of the substrate's own lines from each other varies by up to about 0.4 eV (0.7 in SrTiO₃). No shift of a surface species from a free molecule was checked against measurements, and such a one also has the error of the face's vacuum level. The lines are for this coverage, and include the field of the species in the other cells. In three PBEsol tests outside metals, a quarter of the coverage moved a line by 0.14 to 0.37 eV, or 14 to 27% of the species' change to the vacuum level. A line also depends on its structure: bonds 0.02 Å shorter moved one molecule's Hf 4f by 0.22 eV.", "not_calculated": "The lines of 1 further sort of atom in or beside the species.", "substrate": {"about": "Its own lines are of a hole on one atom near the clean slab's middle, which is only 2 Å under its outermost atoms, moved by their initial-state shifts to the mean of that element's atoms there.", "binding_energy_eV": {"Si 2p3/2": {"r²SCAN": 107.39, "HSE06": 107.44, "PBEsol": 107.27}, "N 1s": {"r²SCAN": 403.51, "HSE06": 403.59, "PBEsol": 403.66}}, "standard_deviation_of_those_atoms'_levels_in_r²SCAN_eV": {"Si": 0.34, "N": 0.62}, "electronic_permittivity_in_the_slab's_middle_in_r²SCAN": 4.0, "change_of_the_vacuum_level_from_the_clean_face's_in_r²SCAN_eV": -1.84}, "lines": [{"line": "N 1s", "atom": "N1", "which_is": "N in aniline, bonded to 2 H and C, and to Si of the surface", "atoms_like_it_with_itself": 1, "bond_lengths_ang": {"H": [1.02, 1.02], "C": [1.46], "surface Si": [1.94]}, "height_over_the_clean_face's_outermost_heavy_atom_ang": 2.1, "binding_energy_eV": {"r²SCAN": 408.61, "HSE06": 408.7, "PBEsol": 408.51}, "shifts": [{"from": "the substrate's own line", "eV": {"r²SCAN": 5.1, "HSE06": 5.11, "PBEsol": 4.85}, "initial-state_part_in_r²SCAN_eV": 4.13, "final-state_part_in_r²SCAN_eV": 0.97}, {"from": "free aniline's N bonded to 2 H and C", "eV": {"r²SCAN": 3.33, "HSE06": 3.42, "PBEsol": 3.2}, "initial-state_part_in_r²SCAN_eV": 4.6, "final-state_part_in_r²SCAN_eV": -1.27}], "in_r²SCAN": {"bader_charge_without_and_with_the_hole_e": [-1.42, -1.35], "species'_gain_of_bader_electrons_with_the_hole": 0.18, "correction_for_the_hole's_images_already_included_eV": 2.25}}, {"line": "C 1s", "atom": "C2", "which_is": "C in aniline, bonded to 2 C and N", "atoms_like_it_with_itself": 1, "bond_lengths_ang": {"C": [1.38, 1.4], "N": [1.46]}, "height_over_the_clean_face's_outermost_heavy_atom_ang": 2.5, "rerun": "So r²SCAN and HSE06 were run again from r²SCAN's own ground state, which stops sooner, with less of that transfer, and those are the values here. Where a transfer is real, the first value may be the better one. PBEsol's correction for the images takes the new dipole too. At first r²SCAN gave 292.78 eV.", "doubt": "Its energy was slow to settle, probably as electrons drifted into a level that the hole pulls down. So every functional's value may include some or all of that transfer, and a measured line may be split, or lie higher. ", "binding_energy_eV": {"r²SCAN": 292.96, "HSE06": 293.12, "PBEsol": 292.91}, "shifts": [{"from": "free aniline's C bonded to N and 2 C", "eV": {"r²SCAN": 1.63, "HSE06": 1.71, "PBEsol": 1.51}, "initial-state_part_in_r²SCAN_eV": 3.13, "final-state_part_in_r²SCAN_eV": -1.5}], "in_r²SCAN": {"bader_charge_without_and_with_the_hole_e": [0.11, -0.87], "species'_gain_of_bader_electrons_with_the_hole": 0.27, "correction_for_the_hole's_images_already_included_eV": 2.25}}, {"line": "C 1s", "atom": "C3", "which_is": "C in aniline, bonded to H and 2 C", "atoms_like_it_with_itself": 5, "bond_lengths_ang": {"H": [1.09], "C": [1.38, 1.39]}, "height_over_the_clean_face's_outermost_heavy_atom_ang": 2.5, "doubt": "Its energy was slow to settle, probably as electrons drifted into a level that the hole pulls down. So every functional's value may include some or all of that transfer, and a measured line may be split, or lie higher. ", "binding_energy_eV": {"r²SCAN": 291.46, "HSE06": 291.59, "PBEsol": 291.45}, "shifts": [{"from": "free aniline's C bonded to H and 2 C (the one at 289.86 eV in r²SCAN, 1.39 and 1.40 Å from its heavy neighbours)", "eV": {"r²SCAN": 1.59, "HSE06": 1.68, "PBEsol": 1.49}, "initial-state_part_in_r²SCAN_eV": 2.79, "final-state_part_in_r²SCAN_eV": -1.2}], "in_r²SCAN": {"bader_charge_without_and_with_the_hole_e": [0.07, -1.24], "species'_gain_of_bader_electrons_with_the_hole": 0.24, "range_of_the_like_atoms'_initial-state_shifts_from_this_one_eV": [-0.23, 0.41], "correction_for_the_hole's_images_already_included_eV": 2.27}}, {"line": "Si 2p3/2", "atom": "Si4", "which_is": "surface Si bonded to 3 N, and to N of the species", "atoms_like_it_with_itself": 1, "bond_lengths_ang": {"N": [1.66, 1.68, 1.69], "species N": [1.94]}, "height_over_the_clean_face's_outermost_heavy_atom_ang": 0.2, "binding_energy_eV": {"r²SCAN": 108.3, "HSE06": 108.38, "PBEsol": 108.15}, "shifts": [{"from": "the substrate's own line", "eV": {"r²SCAN": 0.91, "HSE06": 0.95, "PBEsol": 0.88}, "initial-state_part_in_r²SCAN_eV": 0.82, "final-state_part_in_r²SCAN_eV": 0.09}], "in_r²SCAN": {"bader_charge_without_and_with_the_hole_e": [3.07, 3.02], "correction_for_the_hole's_images_already_included_eV": 2.01}}, {"line": "N 1s", "atom": "N5", "which_is": "surface N bonded to 3 Si", "atoms_like_it_with_itself": 1, "bond_lengths_ang": {"Si": [1.74, 1.74, 1.76]}, "height_over_the_clean_face's_outermost_heavy_atom_ang": -2.0, "binding_energy_eV": {"r²SCAN": 403.0, "HSE06": 403.07, "PBEsol": 403.14}, "shifts": [{"from": "the substrate's own line", "eV": {"r²SCAN": -0.52, "HSE06": -0.52, "PBEsol": -0.52}, "initial-state_part_in_r²SCAN_eV": -0.41, "final-state_part_in_r²SCAN_eV": -0.11}], "in_r²SCAN": {"bader_charge_without_and_with_the_hole_e": [-2.32, -1.74], "correction_for_the_hole's_images_already_included_eV": 1.87}}, {"line": "N 1s", "atom": "N6", "which_is": "surface N bonded to 3 Si", "atoms_like_it_with_itself": 1, "bond_lengths_ang": {"Si": [1.75, 1.76, 1.77]}, "height_over_the_clean_face's_outermost_heavy_atom_ang": -2.0, "binding_energy_eV": {"r²SCAN": 403.35, "HSE06": 403.42, "PBEsol": 403.48}, "shifts": [{"from": "the substrate's own line", "eV": {"r²SCAN": -0.17, "HSE06": -0.16, "PBEsol": -0.18}, "initial-state_part_in_r²SCAN_eV": 0.05, "final-state_part_in_r²SCAN_eV": -0.22}], "in_r²SCAN": {"bader_charge_without_and_with_the_hole_e": [-2.31, -1.75], "correction_for_the_hole's_images_already_included_eV": 1.87}}, {"line": "N 1s", "atom": "N7", "which_is": "surface N bonded to 4 Si", "atoms_like_it_with_itself": 1, "bond_lengths_ang": {"Si": [1.85, 1.85, 1.87, 2.06]}, "height_over_the_clean_face's_outermost_heavy_atom_ang": -1.9, "binding_energy_eV": {"r²SCAN": 404.18, "HSE06": 404.3, "PBEsol": 404.28}, "shifts": [{"from": "the substrate's own line", "eV": {"r²SCAN": 0.67, "HSE06": 0.71, "PBEsol": 0.62}, "initial-state_part_in_r²SCAN_eV": 1.12, "final-state_part_in_r²SCAN_eV": -0.45}], "in_r²SCAN": {"bader_charge_without_and_with_the_hole_e": [-2.29, -1.75], "correction_for_the_hole's_images_already_included_eV": 1.88}}, {"line": "Si 2p3/2", "atom": "Si8", "which_is": "surface Si bonded to 4 N", "atoms_like_it_with_itself": 1, "bond_lengths_ang": {"N": [1.68, 1.69, 1.71, 2.06]}, "height_over_the_clean_face's_outermost_heavy_atom_ang": -0.6, "binding_energy_eV": {"r²SCAN": 108.4, "HSE06": 108.54, "PBEsol": 108.24}, "shifts": [{"from": "the substrate's own line", "eV": {"r²SCAN": 1.01, "HSE06": 1.11, "PBEsol": 0.97}, "initial-state_part_in_r²SCAN_eV": 1.12, "final-state_part_in_r²SCAN_eV": -0.11}], "in_r²SCAN": {"bader_charge_without_and_with_the_hole_e": [2.99, 2.77], "correction_for_the_hole's_images_already_included_eV": 1.93}}], "agreement_of_the_functionals": {"shifts_whose_sign_they_agree_on": 9, "shifts_whose_sign_they_disagree_on": 0, "their_mean_span": "0.13 eV, or 8% of the shifts' mean size"}, "clean_face's_top_atoms'_binding_energies_in_r²SCAN_eV": ["N bonded to 2 Si, 0.0 Å deep: 400.91", "Si bonded to 3 N, 0.1 Å deep: 108.28", "N bonded to 3 Si, 0.4 Å deep: 403.96", "Si bonded to 4 N, 0.7 Å deep: 106.92", "Si bonded to 4 N, 0.6 Å deep: 108.38", "N bonded to 4 Si, 1.9 Å deep: 404.13"], "structure": {"about": "In Å, with z along the outward normal. The atoms with lines are numbered, and the rest of the species and the slab's nearest atoms follow.", "cell_ang": [[11.558, 0.0, 0.0], [-1.572, 11.451, 0.0], [0.0, 0.0, 20.0]], "atoms": ["N1 0.00 0.00 0.00", "C2 -1.38 0.34 0.34", "C3 -2.33 -0.66 0.39", "Si4 0.22 0.03 -1.93", "N5 1.64 1.64 -4.17", "N6 5.98 -2.22 -4.14", "N7 3.62 -0.50 -4.04", "Si8 2.56 -1.68 -2.73", "C -3.67 -0.30 0.52", "C -4.04 1.03 0.65", "C -3.07 2.03 0.62", "C -1.73 1.70 0.42", "H 0.23 -0.93 0.34", "H 0.67 0.66 0.40", "H -2.07 -1.69 0.21", "H -4.43 -1.07 0.45", "H -5.09 1.29 0.72", "H -3.35 3.07 0.70", "H -0.96 2.47 0.43", "N -0.81 -1.15 -2.46", "N 1.46 -2.95 -2.64", "N 1.86 -0.25 -2.15", "N -0.32 1.60 -2.22", "N 4.09 -2.20 -2.17", "Si 1.48 1.49 -5.89", "Si 2.82 0.92 -3.11", "Si 5.86 -2.33 -5.89", "Si 0.67 2.74 -3.19", "Si 7.26 -2.95 -3.18", "Si 5.12 -1.06 -3.11", "Si 3.67 -0.42 -5.89", "Si -1.95 1.95 -2.07", "N 6.25 -4.11 -2.18", "Si 4.62 -3.75 -2.31", "N 2.53 2.69 -6.56", "N 8.07 -2.02 -2.13", "N 6.91 -1.13 -6.56", "N 2.03 -0.10 -6.34", "N 4.22 -2.01 -6.34", "N 6.41 -3.91 -6.34", "N -0.16 1.81 -6.34", "N 1.48 3.67 -2.13", "N -0.55 3.54 -4.17"]}, "run_times": ["the ground state of a slab in VASP, in PBEsol and then r²SCAN and then HSE06, with its answer to a field (110 atoms): 569 s on 16 vCPUs (Intel Xeon).", "a core hole of a slab in VASP, in PBEsol and then r²SCAN and then HSE06, 8 runs (110 atoms): 293 to 615 s each on 16 vCPUs (Intel Xeon).", "a core hole of a slab in VASP, in r²SCAN and then HSE06 (110 atoms): 423 s on 16 vCPUs (Intel Xeon)."]}